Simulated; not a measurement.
{"formula": "KNiPaS3", "space_group": "Cmcm", "property": "band gap", "method": {"name": "HSE06, without phonons or spin–orbit coupling, but for the values that name the coupling", "program": "dft", "known_error": "In our three tests on gaps that end in an empty f level, HSE06 without spin–orbit coupling lay 0 to 1.1 eV above the measured optical gap."}, "notes": ["The change that spin–orbit coupling makes to the gap is from HSE06 made self-consistent with it.", "Coordinates of k are in the reciprocal axes of the conventional cell.", "The remaining notes are on the crystal's structure and ground state.", "Few compounds of Pa have been made, so a missing competing phase is likelier than usual."], "structure": {"cell": {"a": 3.892, "b": 14.018, "c": 10.052}, "sites": [["K", "4c", 0, 0.2583, 0.25], ["Ni", "4c", 0, 0.5276, 0.25], ["Pa", "4a", 0, 0, 0], ["S", "4c", 0, 0.9385, 0.25], ["S", "8f", 0, 0.3773, 0.5693]], "relaxed_in": "r²SCAN", "starting_structure": "a calculated one from the Alexandria database"}, "values": {"band_gap_eV": 1.54, "gap_type": "direct", "valence_top_at": "zone-boundary point k = (0, 1, 0)", "conduction_bottom_at": "zone-boundary point k = (0, 1, 0)", "least_direct_gap_eV": 1.54, "band_gap_with_spin_orbit_eV": 1.46, "least_direct_gap_with_spin_orbit_eV": 1.46}, "ground_state": {"method": "r²SCAN", "program": "dft", "energy_above_hull_meV_per_atom": 0, "band_gap_eV": 0.66, "band_gap_with_spin_orbit_eV": 0.51, "magnetic_order": "none"}, "notes_on_the_results": {"notes": ["The coupling changes the ground state's gap by at most a third, and on average narrows its direct gaps by under a third of the least one, so the bands are taken not to be inverted by it."]}, "run_times": {"this_property": ["HSE06 single point with band energies, 2 runs (12 atoms): 46 s (20 k-points, bands at 4 k-points) and 2.7 min (81 k-points, bands at 5 k-points) on 16 vCPUs (AMD EPYC).", "HSE06 single point (12 atoms, 48 k-points): 57 s on 16 vCPUs (Intel Xeon).", "HSE06+SOC single point (12 atoms, 48 k-points): 16 min on 16 vCPUs (Intel Xeon).", "Together these used 5.3 vCPU-hours."]}}